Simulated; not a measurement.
{"formula": "CdS", "space_group": "F-43m", "property": "point defect", "of": {"defect": "S on Cd's site"}, "method": {"name": "DD-RSH-CAM supercell at one k-point, with the atoms relaxed from where r²SCAN left them after a search in PBEsol, and corrected for its size, with r²SCAN's changes of energy in a larger supercell of 128 atoms", "program": "VASP 6.6.1, with our DFT code for the band gap and the permittivities, and pydefect 0.10.1 for the correction", "known_error": "This sort of defect wasn't checked systematically, but donors' levels deeper than 0.1 eV were 0.4 eV from measured ones on average, and anion vacancies' 0.2 eV; those tests had no larger supercell and no relaxation in the hybrid."}, "notes": ["The remaining notes are on the crystal's structure and ground state.", "The gap in r²SCAN is typically 20 to 30% too narrow, by our tests."], "caution": "Some of these results are doubtful; see the notes after them.", "values": {"host_band_gap_eV": 2.68, "stable_charges": [2, 1, 0], "further_charges_may_be_stable": true, "transition_levels": [{"charges": "+2/+1", "above_valence_band_eV": 0.56, "below_conduction_band_eV": 2.13}, {"charges": "+1/0", "above_valence_band_eV": 1.17, "below_conduction_band_eV": 1.51}], "capture_of_a_carrier": {"charge_before": 1, "captures": "electron", "zero_phonon_line_eV": 1.51, "relaxation_energy_eV": 0.59, "mean_phonon_energy_meV": 24, "huang_rhys_factor": null, "classical_barrier_to_nonradiative_capture_eV": 0.36, "emission_peak_if_radiative_eV": 0.92, "emission_width_at_300_K_eV": 0.43}}, "structure": {"cell": {"a": 5.878}, "sites": [["Cd", "4a", 0, 0, 0], ["S", "4c", 0.25, 0.25, 0.25]], "relaxed_in": "r²SCAN", "starting_structure": "a measured one from the Crystallography Open Database"}, "ground_state": {"method": "r²SCAN", "program": "our DFT code", "energy_above_hull_meV_per_atom": 0, "magnetic_order": "none"}, "notes_on_the_results": {"notes": ["Charges from +4 to 0 were calculated, in a supercell of 54 atoms whose images lie 12.5 Å apart. There, at one mean-value k-point, away from Γ, VASP relaxed 16 defect structures with PBEsol, and then, with r²SCAN, the best at each charge that the defect held. A relaxation stops, often at its first step in the second functional, once it is predicted to gain under 4 meV more in the first or 8 meV in the second, and that gain is counted. One that runs out of steps may have up to 50 meV left. The size correction (after Kumagai and Oba) uses a static permittivity of 9.1.", "VASP then relaxed the perfect cell and three of the defect's structures in DD-RSH-CAM, on the same lattice. The perfect cell's atoms hardly moved. The valence-band top is the perfect cell's highest level, moved by r²SCAN's step from its k-point to the true top, and the gap of 2.7 eV is DD-RSH-CAM's by our DFT code. DD-RSH-CAM's share of exact exchange falls from 100% at short range to 18% at long range, which is the inverse of the crystal's electronic permittivity, and is half way between at 0.4 Å.", "With r²SCAN, VASP also relaxed the states that are stable or nearly so in a larger supercell, of 128 atoms whose images lie 16.6 Å apart, and corrected them likewise. That changed their energies by +0.13 eV at +2, +0.08 eV at +1 and +0.07 eV at 0. DD-RSH-CAM wasn't run in that cell, and its energies at those charges are given the same changes.", "As the Fermi level rises through the gap, the defect's charge goes from +2 to +1, then 0. (+2/+1) lies 0.56 eV above the valence-band top and 2.13 eV below the conduction-band bottom. (+1/0) lies 1.17 eV above the valence-band top and 1.51 eV below the conduction-band bottom. No negative state was found to be stable in the gap.", "Counting from the valence-band top, the study from r²SCAN's energies, in HSE06's gap of 2.1 eV, has (+2/+1) at 0.24 eV; (+1/0) at 0.83 eV. That puts (+2/+1) 1.87 eV and (+1/0) 1.27 eV below HSE06's conduction-band bottom.", "At a charge of +2, it has 4 S at 1.97 to 2.64 Å, where Cd had 4 S at 2.55 Å. At a charge of +1, with one unpaired electron and 78% of the atoms' spin on three S, it has 2 S at 2.01 to 2.05 Å, where Cd had 4 S at 2.55 Å, and lies 0.5 Å off the site. At a charge of 0, it has 2 S at 2.08 Å, where Cd had 4 S at 2.55 Å, and lies 0.9 Å off the site.", "The defect's own relaxation in DD-RSH-CAM gained 0.07 eV at +2, 0.04 eV at +1 and 0.18 eV at 0.", "At a charge of +1 the defect can capture an electron from the conduction-band bottom, which frees 1.51 eV. The atoms then move, by 12.9 amu^½ Å in mass-weighted distance, and give 0.59 eV to phonons, so the emission peaks at 0.92 eV. Of that relaxation, 0.13 eV is the correction for the cell's size, mostly for the ions' polarisation beyond it. The motion and its forces are only those within the cell. By the forces that set off that motion, the phonons' mean energy is 24 meV, and so the Huang–Rhys factor is 25. That makes the band 0.28 eV wide at half its height in the cold, and 0.43 eV at 300 K. The two states' parabolas cross 0.36 eV up, which is the classical barrier to capture without light. Any error in DD-RSH-CAM's gap passes into these energies. Stiff modes rule the phonons' mean energy, and far softer ones the atoms' motion, so that Huang–Rhys factor can't be trusted. This hybrid's light wasn't checked against measurement.", "No run was made at a negative charge, since the search stops where PBEsol shows no level of the defect's own for more electrons, so such a state isn't ruled out.", "Places off the site weren't searched at a charge of +4, and so small an ion may lie lower at one. Only the nearest neighbours are listed, so longer bonds may be left out.", "Another form of this crystal is 3 meV per atom lower, so this one may be unstable to a distortion that this supercell can't hold."]}, "run_times": {"this_property": ["Our DFT code, r²SCAN DFPT permittivity and Born charges with their ground state (2 atoms, 7×7×7 k-mesh, 9×9×9 k-mesh for the density and further k-points of its own for the field's response): 16 s on 4 vCPUs (AMD EPYC).", "Our DFT code, RPA@r²SCAN dielectric matrix at one q-point with its ground state (2 atoms, 2×2×2 k-mesh, 456 empty bands, 150 eV screening cutoff): 3 s on 4 vCPUs (AMD EPYC).", "Our DFT code, DD-RSH-CAM single point (2 atoms, 6×6×6 k-mesh): 5 s on 16 vCPUs (AMD EPYC).", "Our DFT code, r²SCAN single point (2 atoms, 6×6×6 k-mesh): 3 s on 4 vCPUs (AMD EPYC).", "Our DFT code, HSE06 single point (2 atoms, 6×6×6 k-mesh): 4 s on 16 vCPUs (AMD EPYC).", "Our DFT code, r²SCAN single point with band energies (2 atoms, 7×7×7 k-mesh, bands at 4 k-points): 4 s on 4 vCPUs (AMD EPYC).", "Our DFT code, r²SCAN DFPT Γ-point phonons, permittivity and Born charges with their ground state (2 atoms, 7×7×7 k-mesh, 9×9×9 k-mesh for the density and further k-points of its own for the field's response): 11 s on 4 vCPUs (AMD EPYC).", "pydefect, finite-size charge corrections, 18 runs: 2 to 3 s each on 4 vCPUs (AMD EPYC), summing to 38 s.", "Its runs, timed or not, include those on the perfect crystal, and the semilocal search for the defect's structures."]}}